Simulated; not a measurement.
{"formula": "Hf4AlSnN2", "space_group": "P-6m2", "property": "electric field gradients and quadrupole couplings", "method": {"name": "r²SCAN", "program": "dft", "known_error": "In our tests on 74 crystals, 83 quadrupole couplings of various elements lay typically 10% from the measured ones, and within 25% four times in five, though small ones can be far off."}, "notes": ["The gradients are for atoms at rest. Vzz is the tensor's principal value of largest size. A coupling is the size of eQVzz/h, for the isotope's tabulated quadrupole moment Q (Stone, IAEA, INDC(NDS)-0833, 2021). A site's number counts its element's sites in the structure's order.", "Spin–orbit coupling is left out, which can move the gradients at and beside Hf and Sn. In our tests it moved some heavy elements' by next to nothing, and Bi's in Bi₂Se₃ by over half."], "caution": "Some of these results are doubtful; see the notes after them.", "structure": {"cell": {"a": 3.212, "c": 14.4}, "sites": [["Hf", "2g", 0, 0, 0.3346], ["Hf", "2h", "1/3", "2/3", 0.1579], ["Al", "1a", 0, 0, 0], ["Sn", "1d", "1/3", "2/3", 0.5], ["N", "2i", "2/3", "1/3", 0.2453]], "relaxed_in": "r²SCAN", "starting_structure": "a calculated one from the Open Quantum Materials Database"}, "values": {"sites": {"Hf1": {"Vzz_1e21_V_per_m2": 6.36, "asymmetry": 0.0, "isotope": "177Hf", "quadrupole_coupling_size_MHz": 518, "highest_NQR_line_MHz": 111}, "Hf2": {"Vzz_1e21_V_per_m2": 8.23, "asymmetry": 0.0, "isotope": "177Hf", "quadrupole_coupling_size_MHz": 670, "highest_NQR_line_MHz": 144}, "Al": {"Vzz_1e21_V_per_m2": -4.5, "asymmetry": 0.0, "Vzz_axis": "along c", "isotope": "27Al", "quadrupole_coupling_size_MHz": 15.9, "highest_NQR_line_MHz": 4.78}, "Sn": {"Vzz_1e21_V_per_m2": -24.0, "asymmetry": 0.0}, "N": {"Vzz_1e21_V_per_m2": -0.23, "asymmetry": 0.0, "isotope": "14N", "quadrupole_coupling_size_MHz": 0.114, "highest_NQR_line_MHz": 0.086}}}, "ground_state": {"method": "r²SCAN", "program": "dft", "energy_above_hull_meV_per_atom": 69, "magnetic_order": "none"}, "notes_on_the_results": {"notes": ["By Löwdin's projections, Al's p orbital along the axis of Vzz holds 1.02 electrons, and the two across it 0.66 each on average. These counts move charge from anions to cations, so they compare only between sites with like neighbours, and to about 0.03 electron. In our tests such counts followed large changes of a gradient, but not always those of about 10%.", "At Hf1, Hf2, Sn and N, a coarser mesh of k-points may change the gradient by up to a quarter, or by 0.04 × 10²¹ V/m² where it is small."]}, "run_times": {"this_property": ["r²SCAN single point with electric field gradients (8 atoms, 3,750 k-points): 29 s on 16 vCPUs (AMD EPYC).", "r²SCAN single point with electric field gradients (8 atoms, 2,000 k-points): 55 s on 4 vCPUs (AMD EPYC).", "r²SCAN single point (8 atoms, 900 k-points): 42 s on 4 vCPUs (AMD EPYC).", "Together these used 14 vCPU-minutes."]}}